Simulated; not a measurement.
{"formula": "C11H9ClN2O2", "space_group": "P-1", "property": "refractive index and optical absorption", "method": {"name": "r²SCAN+rVV10 by independent particles, moved to HSE06's gap, without excitons, local fields, phonons or spin–orbit coupling", "program": "dft", "known_error": "In our tests on three crystals of molecules or rare-gas atoms the refractive index was 6 to 9% too high, partly because their relaxed cells are denser than the measured ones."}, "notes": ["Local fields, which are strong in a molecule or a molecular ion, would lower the index most along its bonds, and can halve the birefringence, though they hardly changed a carbonate's.", "The onsets rest on HSE06's gap, which is too narrow in such crystals, and leave out excitons, which lower a real edge and so take back much of that error, or reverse it. In our two tests, that gap lay 0.3 and 0.4 eV above the measured edge of absorption.", "Coordinates of k are in the reciprocal axes of the conventional cell.", "The remaining notes are on the crystal's structure and ground state.", "In a crystal of molecules, the gap in r²SCAN+rVV10 was typically 35 to 45% narrower than by G₀W₀ in our tests."], "values": {"refractive_index_at_long_wavelengths": 1.82, "electronic_permittivity": 3.31, "refractive_index_at_589_nm": 1.88, "refractive_index_at_589_nm_by_polarisation": {"at 49° from b": 1.5, "at 33° from a": 1.96, "at 42° from b": 2.13}, "birefringence_at_long_wavelengths": 0.542, "birefringence_at_589_nm": 0.633, "abbe_number": 17, "onset_of_direct_absorption_at_1_per_μm_eV": 3.99, "onset_above_band_gap_eV": 0.06, "onset_of_direct_absorption_at_10_per_μm_eV": 4.08, "direct_absorption_at_589_nm_per_μm": 0, "efficiency_of_an_ideal_solar_cell_0.5_μm_thick_by_direct_absorption_percent": 0.0}, "structure": {"cell": {"a": 5.237, "b": 9.996, "c": 10.848, "alpha": 102.78, "beta": 104.35, "gamma": 105.02}, "sites": [["C", "2i", 0.0335, 0.0594, 0.2914], ["C", "2i", 0.0537, 0.4497, 0.6671], ["C", "2i", 0.0557, 0.692, 0.4183], ["C", "2i", 0.0586, 0.4932, 0.2278], ["C", "2i", 0.0674, 0.2645, 0.4783], ["C", "2i", 0.07, 0.1573, 0.8876], ["C", "2i", 0.1384, 0.0828, 0.7843], ["C", "2i", 0.1653, 0.9035, 0.0806], ["C", "2i", 0.2697, 0.1243, 0.2601], ["C", "2i", 0.2894, 0.7896, 0.4073], ["C", "2i", 0.3312, 0.0453, 0.1556], ["H", "2i", 0.1127, 0.5633, 0.8661], ["H", "2i", 0.1517, 0.4137, 0.2559], ["H", "2i", 0.2149, 0.9409, 0.5897], ["H", "2i", 0.2155, 0.5784, 0.2134], ["H", "2i", 0.2136, 0.8425, -0.001], ["H", "2i", 0.3222, 0.1336, 0.7614], ["H", "2i", 0.3168, 0.4896, 0.5794], ["H", "2i", 0.4044, 0.2337, 0.3164], ["H", "2i", 0.5155, 0.0966, 0.1327], ["O", "2i", 0.2708, 0.3556, 0.4686], ["O", "2i", 0.2674, 0.5442, 0.6573], ["N", "2i", 0.0485, 0.8738, 0.6041], ["N", "2i", 0.4834, 0.8723, 0.4011], ["Cl", "2i", 0.2932, 0.3328, 0.981]], "relaxed_in": "r²SCAN+rVV10", "starting_structure": "a measured one from the Crystallography Open Database"}, "ground_state": {"method": "r²SCAN+rVV10", "program": "dft", "energy_above_hull_meV_per_atom": 276, "magnetic_order": "none"}, "notes_on_the_results": {"notes": ["Every transition is moved up by 0.75 eV, which makes the least direct gap 3.93 eV, as in HSE06. That is also its band gap.", "The transition across r²SCAN+rVV10's least direct gap, at the zone-boundary point k = (0.5, −0.5, 0), is forbidden or nearly so: its Kane energy 2|p|²/m is under 0.01 eV. The first transition at that point whose mean Kane energy is 1 eV or more lies 0.16 eV higher.", "Some polarisation reaches 1 per μm at 3.96 eV, and at 4.76 eV all of them do, a spread of 0.80 eV. The first polarisation lies at 36° from b and the last at 48° from b, 83° apart.", "Up to 11 eV, the mean ε₂, smoothed by 0.1 eV, has 6 peaks, of which the lowest in energy and the most prominent are 5.7 at 4.3 eV, 3.0 at 5.3 eV, 3.3 at 5.9 eV and 2.7 at 7.1 eV.", "The remaining notes are on the crystal's structure and ground state.", "Its volume ends 6% smaller than in the measured structure from which it began. The calculation leaves out thermal and zero-point expansion."]}, "run_times": {"this_property": ["HSE06 single point with band energies (50 atoms, 12 k-points, bands at 5 k-points): 33 s on 16 vCPUs (Intel Xeon).", "r²SCAN+rVV10 single point with independent-particle optics (50 atoms, 48 k-points, 12-point k-mesh for the optics, 204 bands, k·p interpolation between the k-points): 29 s on 16 vCPUs (AMD EPYC).", "r²SCAN+rVV10 single point with independent-particle optics (50 atoms, 48 k-points, 1 k-point for the optics, 71 empty bands): 38 s on 16 vCPUs (Intel Xeon).", "Together these used 27 vCPU-minutes."]}}